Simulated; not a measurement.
{"formula": "Cu2Cr2O7", "space_group": "C2/c", "property": "Bader charges", "method": {"name": "r²SCAN+U (U = 3 eV on Cu and 1 eV on Cr), with Bader's analysis of the density", "program": "our DFT code", "known_error": "In our tests on over 100 crystals, our DFT code's and VASP's mean charges of an element differed by 0.01 e in the median, and by about 0.3 e at most, in perchlorates, where our DFT code's match a calculation with all the electrons."}, "notes": ["Sites are numbered by element in the order of the structure's list, and are given only where an element's atoms differ by 0.05 e or more.", "A Bader charge is not an oxidation state: in a salt it's usually smaller, and in an alloy it also counts how the atoms share the space.", "Our own script averages the atoms' charges, and gives any maximum of the density on a bond between two like atoms of a non-metal or metalloid to those atoms.", "The remaining notes are on the crystal's structure and ground state.", "In our tests on ten oxides and oxychlorides of divalent Cu, the gap in r²SCAN with a U missed measured ones by 0.4 eV on average, and was from 1.0 too narrow to 0.4 too wide.", "r²SCAN+U can choose the wrong magnetic order, or give one to a crystal that really has none."], "structure": {"cell": {"a": 7.492, "b": 8.102, "c": 10.075, "beta": 111.55}, "sites": [["Cu", "8f", 0.1916, 0.0706, 0.4893], ["Cr", "8f", 0.2298, 0.2697, 0.7875], ["O", "4e", 0, 0.6481, 0.25], ["O", "8f", 0.1225, 0.0895, 0.103], ["O", "8f", 0.2314, 0.2471, 0.368], ["O", "8f", 0.248, 0.404, 0.1272]], "relaxed_in": "r²SCAN+U (U = 3 eV on Cu and 1 eV on Cr)", "starting_structure": "a guess, made by putting other elements into another crystal's structure, and relaxing or resizing it with learned potentials"}, "values": {"mean_charges_e": {"Cu": 1.25, "Cr": 2.14, "O": -0.97}, "charges_of_unlike_sites_e": {"O1": -0.98, "O2": -0.98, "O3": -1.01, "O4": -0.91}, "mean_basin_volumes_Å3": {"Cu": 10.8, "Cr": 7.6, "O": 15.0}}, "ground_state": {"method": "r²SCAN+U", "program": "our DFT code", "energy_above_hull_meV_per_atom": 72, "magnetic_order": "ferrimagnetic"}, "notes_on_the_results": {"notes": ["The remaining notes are on the crystal's structure and ground state.", "Another structure of this formula, one built by analogy in space group Fdd2, lies 10 meV per atom below the crystal."]}, "run_times": {"this_property": ["Our DFT code, r²SCAN+U single point with Bader charges (22 atoms, 324 k-points, spin-polarised): 1.8 min on 16 vCPUs (AMD EPYC)."]}}